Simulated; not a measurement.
{"formula": "Eu3Fe5O12", "space_group": "Ia-3d", "property": "the elastic constants, and the bulk, shear and Young's moduli, in a hybrid", "method": {"name": "small strains in a hybrid, starting from the crystal as relaxed in HSEsol", "program": "dft", "run_in": "HSEsol", "as_run": ["The DFT code strained the relaxed crystal in HSEsol. Its stresses aren't corrected for its coarse k-mesh, since we make no such correction for a magnetic insulator."], "in_general": "The crystal is strained slightly along each independent direction, in the hybrid that relaxed it and its own magnetic order. Each cell's atoms are relaxed on a coarse k-mesh, and r²SCAN's change of stress on a fine one corrects for that, except in a magnetic or correlated insulator, or where a strain nearly closes r²SCAN's gap. The moduli are Hill's means at 0 K. The DFT code relaxes the crystal and each strained cell's atoms, and gives the stresses. Our own scripts combine them and fit the constants."}, "notes": ["The DFT code strained the relaxed crystal in HSEsol. Its stresses aren't corrected for its coarse k-mesh, since we make no such correction for a magnetic insulator."], "values": {"bulk_modulus_in_GPa": 171, "shear_modulus_in_GPa": 80, "Young's_modulus_in_GPa": 207}, "structure": {"cell": {"a": 12.37}, "sites": [["Eu", "24c", 0.125, 0, 0.25], ["Fe", "16a", 0, 0, 0], ["Fe", "24d", 0.375, 0, 0.25], ["O", "96h", 0.0282, 0.055, 0.6499]], "relaxed_in": "HSEsol", "starting_structure": "a measured one from the Crystallography Open Database"}, "notes_on_the_results": {"notes": ["Elastic constants in GPa (atoms relaxed under strains of about 1%): C₁₁ = 284, C₁₂ = 115, C₄₄ = 77.0.", "A polycrystal, by Hill's mean: bulk modulus 171 GPa, shear modulus 79.9 GPa, Young's modulus 207 GPa, Poisson's ratio 0.30."]}, "run_times": {"this_calculation": ["HSEsol relaxation in a fixed cell for the elastic constants, 3 runs (80 atoms, 2×2×2 k-mesh, spin-polarised): from 17 min (2 steps) to 2.7 h (8 steps) on 32 vCPUs (AMD EPYC), summing to 5.6 h."]}}